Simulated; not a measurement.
{"step": "Al(CH3)2* + TiBr4* → Al(CH3)2Br* + TiBr3*", "face": "Al₃Ti(110)", "about": "Part of a network of reactions for the thermal atomic layer deposition of Al3Ti on itself. The slab was cut from the crystal at rev-vdW-DF2's lattice (a = 3.833, c = 8.610 Å), and is 8.1 Å thick, with its lowest 57% of atoms held and Al outermost. In rev-vdW-DF2 it had the lowest surface energy of 23 endings of 9 low-index faces that aren't polar, each in its smallest cell, at chemical potentials midway between those of the film's equilibria with its two neighbouring solids. In rev-vdW-DF2's tests of this slab with Cl, CO and an adatom, a finer k-mesh than the energies' moved an energy of adsorption by up to 0.03 eV (1.9%), a wider cell (where the site was the same) by 0.007 eV (0.5%), and more held layers by 0.07 eV (4.5%), where the percentages are of those energies' mean size.", "method": "Plane-wave PAW DFT in our DFT code. rev-vdW-DF2 made the structures and vibrations, from starts that learned potentials proposed, and r²SCAN+rVV10, optB88-vdW and RPBE are single points on those structures. optB88-vdW is close kin to rev-vdW-DF2, so their agreement shows little, and RPBE has no dispersion, so it binds large fragments too weakly. A star marks what is adsorbed. Each fragment is alone in its cell on a clean face, where a film that grows is crowded and rough. Energies are electronic, with no zero-point energy unless they say so. The slab is Al66Ti18, with its lowest 48 atoms held, in a cell of 1.40 nm² by 25 Å, with a dipole correction. Its k-mesh is 2×2 shifted for structures and 3×3 shifted for energies, which are extrapolated from a Gaussian smearing of 0.2 eV. Each energy had a search for lower electronic states. rev-vdW-DF2's also tested for a magnet, and the other methods have spin only where it found one. Wavenumbers are with the slab held still, so by the reduced mass the stretch of a bond to one of its atoms is too low, by up to about half where that atom is much the lighter. Reactants and products are each at their lowest found, and apart, from runs that aren't among those timed here. For a metal complex that any cycle doses, a whole silane, H2, O2, O3 and N2O, that is only among the forms in which it lands from the gas. Atoms count as bonded within 1.22 times the sum of their covalent radii plus 0.1 Å, and hollows of different stacking aren't told apart.", "search": "The learned potential PET-MAD began 18 scans and 40 guesses with the bonds half made, and refined the lowest, which it also tried at 24 other places. Another learned potential climbed from 32 copies of the lowest tops. DFT tried 4 of the lowest paths, and a lower one may exist. Moves between sites and conformers are taken to be faster than the step. One calculator jumped between all these structures, which is the likely cause of any warning on its trajectory's energy.", "known_errors": ["Against 15 barriers of small molecules on Ru, Rh, Ir and NiAl, derived from measurements (three are those of functionals that match molecular beams, one of them RPBE), the mean absolute error was 0.41 eV (46% of the mean size) in rev-vdW-DF2, 0.50 (55%) in r²SCAN+rVV10, 0.35 (39%) in optB88-vdW and 0.16 (18%) in RPBE. On average rev-vdW-DF2 put the 7 from the gas 0.56 eV (77%) too low, the 5 splittings on the surface 0.29 eV (31%) too low and the 3 recombinations 0.28 eV (22%) too high. In rev-vdW-DF2, 29 differences between them of over 0.2 eV (0.87 on average) were 58% off, and 86% had the right sign. So rev-vdW-DF2 missed our pass mark (0.2 eV and 25%, with differences under 50% off and 85% right in sign). RPBE met it. Trends between faces are barely tested. No measured case had a halogen, a precursor or a large ligand, or was on Mo or a silicide.", "In all 26 whole reactions that were checked against tabulated enthalpies (of metal halides, carbonyls and RuO₄), all four methods put the way from the gaseous precursor to the film too far uphill, by a mean 1.6 to 1.9 eV a molecule (47% to 57% of the mean size). Their spread doesn't show this error, and how it's shared among the steps is unknown.", "A random 162 steps were searched again on PET-MAD alone, about three times as hard and from another seed. In rev-vdW-DF2 its top was over 0.1 eV lower (about 14% of a typical barrier) in 24, and that much higher in 11. Only 10 of the lower ones were converged saddles that lead to the products, and those were at most 0.5 eV lower.", "As a test of the program alone, VASP made r²SCAN+rVV10 single points on the same structures for 1099 steps of smaller fragments without spin. Its barriers differed from our DFT code's by a mean 0.004 eV (0.6% of their mean size), and by at most 0.03."], "outcome": "The top is a saddle that was converged on DFT's forces, with a negative curvature along its mode. DFT relaxations from its two sides gave the structures before and after it. Those could stop at 0.05 eV/Å, so either may be a shelf and no true minimum.", "top_above_the_reactants_eV": {"rev-vdW-DF2": 0.34, "r²SCAN+rVV10": 0.32, "optB88-vdW": 0.32, "RPBE": 0.44, "range": "0.12 eV, 34% of their mean size (0.02 eV without RPBE)"}, "reaction_energy_eV": {"rev-vdW-DF2": 0.24, "r²SCAN+rVV10": 0.22, "optB88-vdW": 0.23, "RPBE": 0.17, "range": "0.07 eV, 33% of their mean size (0.02 eV without RPBE)", "signs": "agree"}, "rates": {"about": "By transition-state theory, at kT/h over the highest in free energy of the top and the two sides, with no tunnelling, diffusion or count of equivalent paths. Where two fragments meet, a constant is per site, and is to be multiplied by both coverages. The adsorbate's atoms vibrate harmonically on a rigid slab, with imaginary modes and those under 50 cm⁻¹ raised to that, which understates the entropy of what is loosely bound.", "°C": [200, 300, 400], "forward": {"rev-vdW-DF2_zero_point_change_to_the_top_eV": 0.0, "rev-vdW-DF2_prefactor_over_the_top_at_300_°C_per_s": "1.4e+12", "log10_rate_constant_per_s": {"rev-vdW-DF2": [8.6, 9.2, 9.6], "r²SCAN+rVV10": [8.8, 9.4, 9.8], "optB88-vdW": [8.8, 9.4, 9.8], "RPBE": [7.5, 8.3, 8.9], "range": [1.3, 1.1, 0.9], "range_without_RPBE": [0.2, 0.2, 0.2]}}, "backward": {"rev-vdW-DF2_zero_point_change_to_the_top_eV": 0.0, "rev-vdW-DF2_prefactor_over_the_top_at_300_°C_per_s": "5.0e+11", "log10_rate_constant_per_s": {"rev-vdW-DF2": [10.6, 10.8, 10.9], "r²SCAN+rVV10": [10.6, 10.8, 10.9], "optB88-vdW": [10.7, 10.9, 11.0], "RPBE": [8.8, 9.3, 9.6], "range": [1.9, 1.6, 1.4], "range_without_RPBE": [0.1, 0.1, 0.1]}}}, "in_rev-vdW-DF2": {"apart": {"Al(CH3)2*": "Al to 4 Al and 1 Ti", "TiBr4*": "Ti to 4 Al and 1 Ti; Br to 1 Al (×4)", "Al(CH3)2Br*": "Al to 4 Al and 1 Ti; Br to 2 Al", "TiBr3*": "Ti to 4 Al and 1 Ti; Br to 1 Al (×3)"}, "along_the_path": {"before": {"eV_against_the_top_on_the_structures_mesh": -0.34, "parting_Ti10–Br14_Å": 2.58, "forming_Al1–Br14_Å": 3.23, "bonded": "Al to 4 Al and 1 Ti; Ti to 4 Al and 1 Ti; Br to 1 Al (×4)"}, "top": {"eV_against_the_top_on_the_structures_mesh": 0.0, "parting_Ti10–Br14_Å": 3.61, "forming_Al1–Br14_Å": 2.75, "bonded": "Al to 3 Al and 1 Ti; Ti to 4 Al and 1 Ti; Br to 1 Al (×3); Br to 2 Al"}, "after": {"eV_against_the_top_on_the_structures_mesh": -0.42, "parting_Ti10–Br14_Å": 5.03, "forming_Al1–Br14_Å": 2.6, "bonded": "Al to 4 Al and 1 Ti; C to 1 Al; Ti to 4 Al and 1 Ti; Br to 1 Al (×4)"}}, "at_the_top": {"bonds_to_the_slab_Å": {"Al1–Al(s)": [2.95, 2.99, 3.12], "Al1–Ti(s)": [2.96], "Ti10–Ti(s)": [2.71], "Ti10–Al(s)": [2.92, 2.93, 3.02, 3.05], "Br11–Al(s)": [2.59], "Br12–Al(s)": [2.56], "Br13–Al(s)": [2.55], "Br14–Al(s)": [2.64, 2.97]}, "own_bonds_Å": {"Al1–C2": 2.0, "Al1–C6": 2.0, "Ti10–Br11": 2.52, "Ti10–Br12": 2.56, "Ti10–Br13": 2.58, "Al1–Br14": 2.75}, "bader_charge_e": -1.58, "bader_charges_e": {"Al1": 1.6, "C2": -0.71, "C6": -0.71, "Ti10": 1.13, "Br11": -0.67, "Br12": -0.69, "Br13": -0.69, "Br14": -0.77}, "work_function_eV": {"clean": 4.3, "with_it": 4.65}, "d_band_centre_of_the_bonded_atoms_when_clean_eV": 1.23, "moment_of_the_cell_μB": 0.5, "largest_move_of_a_slab_atom_Å": 0.11, "wavenumbers_cm-1": "43i 32 41 42 65 73 76 88 99 100 109 111 117 122 129 129 140 170 181 185 198 203 215 270 533 560 568 614 628 703 1160 1167 1382 1386 1393 1394 2901 2904 2964 2965 2986 3005", "structure_Å": "Al1 0.00 0.00 1.69; C2 1.61 0.49 2.77; H3 2.59 0.24 2.34; H4 1.60 1.56 3.02; H5 1.52 -0.06 3.73; C6 -1.64 0.51 2.72; H7 -2.59 0.12 2.32; H8 -1.50 0.08 3.73; H9 -1.76 1.60 2.86; Ti10 2.74 -4.54 1.51; Br11 1.01 -6.07 2.53; Br12 3.88 -2.54 2.62; Br13 4.59 -6.04 2.50; Br14 -0.18 -2.64 2.44; Ti(s) 0.06 -0.18 -1.26; Al(s) -1.32 -2.32 0.08; Al(s) 1.43 1.99 -0.03; Al(s) -1.33 1.99 -0.03; Ti(s) 2.75 -4.47 -1.21; Al(s) 4.15 -2.28 0.10; Al(s) 1.36 -6.67 0.03; Al(s) 1.40 -2.28 -0.05; Al(s) 4.15 -6.65 0.06"}}, "notes": ["Past the top further bonds part, to give Al(CH3)Br* + TiBr3* + CH3*, so the path doesn't end at the equation's products, and any backward rate follows only from detailed balance."], "doubts": ["Some of these results are doubtful; see the notes after them."], "notes_on_the_results": {"doubts": ["TiBr4* has a moment in r²SCAN+rVV10 that differs from rev-vdW-DF2's by over 2 μB, so that energy may include the slab's own magnetism.", "TiBr4* had the program's warning on its electronic state: unconfirmed state.", "TiBr3* has a moment in r²SCAN+rVV10 that differs from rev-vdW-DF2's by over 2 μB, so that energy may include the slab's own magnetism.", "TiBr3* had the program's warning on its electronic state: unconfirmed state.", "The top has a moment in r²SCAN+rVV10 that differs from rev-vdW-DF2's by over 2 μB, so that energy may include the slab's own magnetism."]}, "run_times": ["a search for a fragment's poses with the learned potential PET-MAD (93 atoms): 332 s on 16 vCPUs (AMD EPYC).", "a search for a step's saddles with the learned potential PET-MAD (98 atoms): 1,415 s on 16 vCPUs (AMD EPYC).", "rev-vdW-DF2 search for a saddle and its ends in our DFT code, with the learned potential PET-MAD choosing the steps, 2 runs (98 atoms): 517 to 2,587 s each on 16 vCPUs (AMD EPYC).", "rev-vdW-DF2 relaxation of a slab in our DFT code (84 atoms): 22 s on 16 vCPUs (AMD EPYC).", "rev-vdW-DF2 single point on a slab in our DFT code, with a search for lower electronic states, 3 runs (84 to 98 atoms): 16 to 228 s each on 16 vCPUs (AMD EPYC).", "r²SCAN+rVV10 single point on a slab in our DFT code, with a search for lower electronic states, 2 runs (84 to 98 atoms): 87 to 850 s each on 16 vCPUs (AMD EPYC).", "optB88-vdW single point on a slab in our DFT code, with a search for lower electronic states, 2 runs (84 to 98 atoms): 23 to 465 s each on 16 vCPUs (AMD EPYC, Intel Xeon).", "RPBE single point on a slab in our DFT code, with a search for lower electronic states, 2 runs (84 to 98 atoms): 21 to 106 s each on 16 vCPUs (AMD EPYC).", "searches for saddles and their ends with a learned potential, and not DFT (98 atoms): 35 s on one shared H100.", "rev-vdW-DF2 force constants of an adsorbate by finite differences in our DFT code, 3 runs (98 atoms): 674 to 1,255 s each on 16 vCPUs (AMD EPYC, Intel Xeon)."]}